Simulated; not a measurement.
{"formula": "Zn4P6ON12", "space_group": "I-43m", "property": "point defect", "of": {"defect": "N on Zn's site"}, "method": {"name": "r²SCAN supercell at one k-point, searched from several starting structures in PBEsol, corrected for its size, and set against HSE06's band edges", "program": "VASP 6.6.1, with our DFT code for the band edges and the permittivity, and pydefect 0.10.1 for the correction", "known_error": "This sort of defect wasn't checked systematically, but donors' levels deeper than 0.1 eV were 0.4 eV from measured ones on average, and anion vacancies' 0.6 eV; formation energies were 0.5 eV off for Schottky and Frenkel pairs, nearly all in halides, and a like calculation of neutral oxygen vacancies was 0.8 eV off."}, "notes": ["The remaining notes are on the crystal's structure and ground state.", "The gap in r²SCAN is typically 20 to 30% too narrow, by our tests."], "caution": "Some of these results are doubtful; see the notes after them.", "values": {"host_band_gap_eV": 4.64, "stable_charges": [2, 1, 0, -1, -2, -3], "transition_levels": [{"charges": "+2/+1", "above_valence_band_eV": 0.78, "below_conduction_band_eV": 3.85}, {"charges": "+1/0", "above_valence_band_eV": 1.24, "below_conduction_band_eV": 3.4}, {"charges": "0/-1", "above_valence_band_eV": 2.02, "below_conduction_band_eV": 2.62}, {"charges": "-1/-2", "above_valence_band_eV": 3.54, "below_conduction_band_eV": 1.09}, {"charges": "-2/-3", "above_valence_band_eV": 4.62, "below_conduction_band_eV": 0.02}], "formation_energy_with_fermi_level_at_valence_band_top_eV": {"+3": 5.57, "+2": 5.21, "+1": 6.0, "0": 7.24, "-1": 9.26, "-2": 12.8, "-3": 17.42}, "formation_energy_with_fermi_level_in_mid_gap_eV": 6.94, "growth_for_these_energies": {"chemical_potentials_from_elements_at_0_K_eV": {"N": -0.78, "Zn": -0.29}, "in_equilibrium_with": ["solid Zn₂PN₃ from the Materials Project", "solid Zn₃(PO₄)₂ from the Materials Project", "solid ZnP₂ from the Materials Project"]}, "unpaired_electrons": {"+2": 1, "+1": 0, "0": 1, "-1": 0, "-2": 1, "-3": 0}, "capture_of_a_carrier": {"charge_before": 0, "captures": "electron", "zero_phonon_line_eV": 2.61, "relaxation_energy_eV": 1.44, "mean_phonon_energy_meV": null, "huang_rhys_factor": null, "classical_barrier_to_nonradiative_capture_eV": null, "emission_peak_if_radiative_eV": 1.18, "emission_width_at_300_K_eV": 0.75}}, "structure": {"cell": {"a": 8.023}, "sites": [["Zn", "8c", 0.1483, 0.1483, 0.1483], ["P", "12d", 0.25, 0.5, 0], ["O", "2a", 0, 0, 0], ["N", "24g", 0.1374, 0.1374, 0.4015]], "relaxed_in": "r²SCAN", "starting_structure": "a calculated one from the Materials Project"}, "ground_state": {"method": "r²SCAN", "program": "our DFT code", "energy_above_hull_meV_per_atom": 0, "magnetic_order": "none"}, "notes_on_the_results": {"notes": ["Charges from +3 to −3 were calculated, in a supercell of 92 atoms whose images lie 11.3 Å apart. There, at one mean-value k-point, away from Γ, VASP relaxed 28 defect structures with PBEsol, and then, with r²SCAN, the best at each charge that the defect held. A relaxation stops, often at its first step in the second functional, once it is predicted to gain under 4 meV more in the first or 8 meV in the second, and that gain is counted. One that runs out of steps may have up to 50 meV left. The size correction (after Kumagai and Oba) uses a static permittivity of 8.6.", "Aligned by the mean electrostatic potential, HSE06's valence-band top lies 0.68 eV below r²SCAN's, and its conduction-band bottom 0.44 eV above r²SCAN's, whose gap is 3.53 eV with the supercell's settings. Unless it is said below, a deep level stays put while those edges move, so its depth changes by that edge's shift.", "At a charge of +2, with one unpaired electron and 48% of the atoms' spin on one N, it has 2 N at 1.31 Å, where Zn had 3 N at 2.03 Å and 1 O at 2.06 Å (of which 1 O is now 3.66 Å away and 1 N is now 2.32 Å away), and lies 1.2 Å off the site. At a charge of +1, it has 2 N at 1.33 Å, where Zn had 3 N at 2.03 Å and 1 O at 2.06 Å (of which 1 O is now 3.38 Å away and 1 N is now 2.34 Å away), and lies 1.0 Å off the site. At a charge of 0, with one unpaired electron and 68% of the atoms' spin on one N, it has 2 N at 1.48 Å, where Zn had 3 N at 2.03 Å and 1 O at 2.06 Å (of which 1 O is now 4.37 Å away and 1 N is now 2.40 Å away), and lies 1.9 Å off the site. At a charge of −1, it has 1 N at 1.25 Å, where Zn had 3 N at 2.03 Å and 1 O at 2.06 Å (of which 1 O is now 2.82 Å away and 2 N are now 3.12 Å away), and lies 1.5 Å off the site. At a charge of −2, with one unpaired electron and 81% of the atoms' spin on one N, it has 1 N at 1.36 Å, where Zn had 3 N at 2.03 Å and 1 O at 2.06 Å (of which 1 O is now 2.83 Å away and 2 N are now 3.06 Å away), and lies 1.4 Å off the site, and one O atom has moved 0.7 Å away from the defect's site.", "At a charge of +3 it or the atoms near it can rearrange, but the best such structure that was found misses being stable by 0.36 eV where it comes nearest: it has 3 N at 1.38 Å, where Zn had 3 N at 2.03 Å and 1 O at 2.06 Å (of which 1 O is now 3.64 Å away), and lies 1.2 Å off the site.", "By these energies the crystal can't form from N₂ and O₂ at 1000 K and 1 bar (−1.03 eV for N and −1.10 eV for O), so the growth that needs the least of those gases is taken, whether or not it is the best.", "At a charge of 0 the defect can capture an electron from the conduction-band bottom, which frees 2.61 eV. The atoms then rearrange, by 11.2 amu^½ Å in mass-weighted distance, and give 1.44 eV to phonons, so the emission peaks at 1.18 eV. Of that relaxation, 0.21 eV is the correction for the cell's size, mostly for the ions' polarisation beyond it. The motion and its forces are only those within the cell. An atom moves by 1.5 Å or more, so that distance is too long if a like site lies nearer. By the forces that set off that motion, the phonons' mean energy is 57 meV, and so the Huang–Rhys factor is 25. That makes the band 0.67 eV wide at half its height in the cold, and 0.75 eV at 300 K. The two states' parabolas cross 0.24 eV up, which is the classical barrier to capture without light. Any error in HSE06's gap passes into these energies. One pair of parabolas doesn't describe so long a move, so the phonons' energy, the Huang–Rhys factor and the barrier can't be trusted. In our tests in GaN, this method's emission peaks were 0.15 to 0.9 eV too low.", "That near the conduction-band bottom, and at so high a charge, (−2/−3) may not lie in the gap at all, given the error of the correction for the cell's size.", "The size correction reaches 2.0 eV, so the energy at a charge of +3 and −3 is less sure. The level (−2/−3) lies inside r²SCAN's own conduction band, and would leave the gap if it moved with that edge to HSE06's. Its structure at a charge of −3 isn't described here, and may differ by bonds that are broken or made. Only the nearest neighbours are listed, so longer bonds may be left out. HSE06 often makes so wide a gap too narrow, by a few tenths of an eV or, in the widest, by over 2 eV, so levels may lie further from one edge or both than is given, and one just inside the true gap may be missed. The edges' error also passes into the formation energies of charged states, and of those with a shallow or localised carrier."]}, "run_times": {"this_property": ["Our DFT code, r²SCAN single point (23 atoms, 32 k-points): 6 s on 4 vCPUs (Intel Xeon 6975P-C).", "Our DFT code, HSE06 single point with band energies (23 atoms, 3×3×3 k-mesh, bands at 4 k-points): 37 s on 16 vCPUs (AMD EPYC).", "Our DFT code, r²SCAN single point with band energies (23 atoms, 5×5×5 k-mesh, bands at 4 k-points): 12 s on 4 vCPUs (Intel Xeon 6975P-C).", "Our DFT code, r²SCAN DFPT Γ-point phonons, permittivity and Born charges with their ground state (23 atoms, 32 k-points, further k-points of its own for the field's response): 49 s on 16 vCPUs (AMD EPYC).", "pydefect, finite-size charge corrections, 33 runs: 2 to 3 s each on 4 vCPUs, summing to 68 s.", "Its runs, timed or not, include those on the perfect crystal, and any on an element, but not those behind its hull of competing phases."]}}